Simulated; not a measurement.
{"formula": "KAgNpBr6", "space_group": "P-31c", "property": "magnetic ordering temperature, exchange couplings and magnons", "method": {"name": "r²SCAN+U (U = 1 eV on Np) fit to collinear orders' energies, with a classical Monte Carlo", "program": "The DFT code and UppASD 6.0.2", "known_error": "Our tests had too few crystals with such spins to give its error."}, "notes": ["These values belong to the calculated collinear order, which may well not be the real one, and another order would have others.", "The couplings are from the energies of collinear orders, with the relaxed crystal held. 9 runs were made, in cells of up to 36 atoms. The k-meshes have 8 to 32 points.", "The remaining notes are on the crystal's structure and ground state.", "The ground state's moments on neptunium are the spins alone, without the orbital moments that spin–orbit coupling brings. The real moments on neptunium, and their order, may be quite different, or they may vanish.", "r²SCAN+U can choose the wrong magnetic order, or give one to a crystal that really has none."], "caution": "Some of these results are doubtful; see the notes after them.", "values": {"curie_temperature_K": null}, "structure": {"cell": {"a": 7.223, "c": 14.547}, "sites": [["K", "2b", 0, 0, 0], ["Ag", "2c", "1/3", "2/3", 0.25], ["Np", "2d", "2/3", "1/3", 0.25], ["Br", "12i", 0.0113, 0.3647, 0.6382]], "relaxed_in": "r²SCAN+U (U = 1 eV on Np)", "starting_structure": "a calculated one from the Alexandria database"}, "ground_state": {"method": "r²SCAN+U", "program": "dft", "energy_above_hull_meV_per_atom": 11, "magnetic_order": "ferromagnetic", "kind_of_order_is_decided_in_this_method": false}, "notes_on_the_results": {"notes": ["The fit is too poor for any of the figures below to be given as a value. Such a misfit comes from couplings of more than two spins, from orbitals that are filled differently in different orders, or from longer couplings than could be fitted.", "They are fitted to E = −Σ J e·e over pairs of unit vectors, so a positive J favours parallel spins. There are 2 couplings, out to 8.4 Å, which take in those of longer bonds. The fit misses the energies by 0.01 meV per spin, where those energies span 0.04 meV per spin. The spins are Np 3.0 μB, by the orders' net moments. Spin–orbit coupling is left out, and the functional describes the f moments of Np badly, so what follows may be far from the truth.", "No coupling reaches 0.01 meV, so its spins are as good as free, and there are no values.", "The remaining notes are on the crystal's structure and ground state.", "The magnetic order is undecided, since the lowest states are too close to rank with confidence. The spins lie 7.2 Å or more apart and hardly couple, so they would be paramagnetic at all but the lowest temperatures.", "The gap depends on the order: in r²SCAN+U and on the same k-points, another state, with opposed spins and no net moment, has a gap that is 0.05 eV wider."]}, "run_times": {"this_property": ["r²SCAN+U single point, 2 runs (18 atoms, 32 k-points, spin-polarised): 67 to 97 s each on 4 vCPUs (Intel Xeon).", "r²SCAN+U single point, 7 runs (36 atoms, spin-polarised): from 25 s (16 k-points) to 2.3 min (12 k-points) on 16 vCPUs (Intel Xeon), summing to 7.5 min.", "Together these used 2.2 vCPU-hours."]}}